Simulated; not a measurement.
{"formula": "PdGeSe", "space_group": "Pca2_1", "property": "electric field gradients and quadrupole couplings", "method": {"name": "r²SCAN", "program": "dft", "known_error": "These runs use's own PAW data, which differ from the ground state's."}, "notes": ["The gradients are for atoms at rest. Vzz is the tensor's principal value of largest size. A coupling is the size of eQVzz/h, for the isotope's tabulated quadrupole moment Q (Stone, IAEA, INDC(NDS)-0833, 2021)."], "caution": "Some of these results are doubtful; see the notes after them.", "structure": {"cell": {"a": 6.067, "b": 6.141, "c": 6.035}, "sites": [["Pd", "4a", 0.0099, 0.2407, 0], ["Ge", "4a", 0.1146, 0.1265, 0.3819], ["Se", "4a", 0.1183, 0.638, 0.1127]], "relaxed_in": "r²SCAN", "starting_structure": "a calculated one, made by putting other elements into a structure from the Materials Project or the Crystallography Open Database and relaxing it with the learned potential PET-OMat"}, "values": {"sites": {"Pd": {"Vzz_1e21_V_per_m2": null}, "Ge": {"Vzz_1e21_V_per_m2": 8.16, "asymmetry": 0.22, "Vzz_axis": "towards a neighbouring Se", "isotope": "73Ge", "quadrupole_coupling_size_MHz": 38.7, "highest_NQR_line_MHz": 6.42}, "Se": {"Vzz_1e21_V_per_m2": 4.27, "asymmetry": 0.15}}}, "ground_state": {"method": "r²SCAN", "program": "dft", "energy_above_hull_meV_per_atom": 5, "magnetic_order": "none"}, "notes_on_the_results": {"notes": ["In 10²¹ V/m², Vzz comes out as +2.0 (asymmetry 0.60) at Pd. That isn't given as a value, since it's what is left of large parts that cancel, on which our codes have disagreed.", "By Löwdin's projections in the DFT code, Ge's p orbital along the axis of Vzz holds 0.68 electrons, and the two across it 0.88 each on average. These counts move charge from anions to cations, so they compare only between sites with like neighbours, and to about 0.03 electron. In our tests an imbalance of under 0.2 electron followed the gradient poorly.", "At Se, a coarser mesh of k-points may change the gradient by up to a quarter, or by 0.04 × 10²¹ V/m² where it is small.", "The remaining notes are on the crystal's structure and ground state.", "The crystal lies 5 meV per atom above another structure of this formula, one built by analogy in space group Pbca.", "The ground state's bands, in r²SCAN, touch or overlap only slightly, and that functional can close a real gap."]}, "run_times": {"this_property": ["r²SCAN single point with electric field gradients (12 atoms, 896 k-points): 3.5 min on 4 vCPUs (Intel Xeon).", "r²SCAN single point with electric field gradients on a coarser k-mesh as a check (12 atoms, 392 k-points): 1.7 min on 4 vCPUs (Intel Xeon).", "r²SCAN single point (12 atoms, 200 k-points): 1.7 min on 4 vCPUs (Intel Xeon).", "Together these used 27 vCPU-minutes."]}}